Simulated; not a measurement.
{"series": "Core levels of the products of the adsorption of H2S and the thiols, RSH, on bare monoclinic ZrO₂(-111)", "what_changes": "the group R", "about": "These values are gathered from the members' own records, and the series may have further members that aren't given here. A pair of members is compared in the methods that have both. The methods disagree on it if two put it in opposite orders, each by more than any stated margin, and it's otherwise too close to tell if one is within that margin. Signs are counted likewise. A percentage is null where the mean size is within the margin. Agreement between methods doesn't show that they're right.", "quantities": [{"quantity": "S 2p3/2 binding energy from the clean face's vacuum level, in eV", "methods_and_checks": ["Plane-wave PAW DFT in VASP 6.6.1, as the difference of total energies with and without a core hole, corrected on a surface for the hole's periodic images. Each functional takes the same structure, which r²SCAN+rVV10 in our DFT code relaxed, mostly from a learned potential's proposal. Each element's binding energies are tied to one measured line, so the functionals' agreement on their size shows little, and it's their changes between members that test them. The runs have a frozen core, and on our test molecules r²SCAN's 2p shifts of Al, Si, P and S were on average 6 to 7% larger than all-electron PySCF's, by up to 0.6 eV, and some metals' were off by as large a share or more. A small shift whose initial- and final-state parts nearly cancel can be off by a larger one. A member with unlike atoms of an element gives the sort that its note names. Unless the quantity names an element, that atom can be of another element from one member to the next, as the one that binds comes first. Outside metals each face has its own zero, its vacuum level, so a change of binding energy between faces includes that of their potentials, and spectra wouldn't show it as it stands. Members can differ in their site and coverage, and their own records have the known errors."], "members": [{"member": "H2S", "note": "2p3/2 of S in SH, bonded to H, and to Zr of the surface; its sort is unchecked against measurements", "r²SCAN": 166.61, "HSE06": 166.64, "PBEsol": 166.71}, {"member": "MeSH", "note": "2p3/2 of S in CH3S, bonded to C, and to 2 Zr of the surface; its sort is unchecked against measurements", "r²SCAN": 166.65, "HSE06": 166.69, "PBEsol": 166.81}, {"member": "BuSH", "note": "2p3/2 of S in C4H9S, bonded to C, and to Zr of the surface; its sort is unchecked against measurements", "r²SCAN": 166.36, "HSE06": 166.4, "PBEsol": 166.52}], "agreement": {"margin": 0.1, "all methods": {"on_each_member's_sign": {"agree": 3, "disagree": 0}, "on_each_pair's_order": {"agree": 2, "disagree": 0, "too_close_to_tell": 1}}, "HSE06 against r²SCAN": {"on_each_member's_sign": {"agree": 3, "disagree": 0}, "on_each_pair's_order": {"agree": 2, "disagree": 0, "too_close_to_tell": 1}, "mean_difference": 0.0367, "mean_absolute_difference_as_percent_of_the_mean_size": 0.0, "mean_absolute_difference_in_changes_between_members_as_percent_of_their_mean_size": 3.4}, "PBEsol against r²SCAN": {"on_each_member's_sign": {"agree": 3, "disagree": 0}, "on_each_pair's_order": {"agree": 2, "disagree": 0, "too_close_to_tell": 1}, "mean_difference": 0.14, "mean_absolute_difference_as_percent_of_the_mean_size": 0.1, "mean_absolute_difference_in_changes_between_members_as_percent_of_their_mean_size": 20.7}}}, {"quantity": "shift of the named atom's line from the free molecule's, in eV", "methods_and_checks": ["Plane-wave PAW DFT in VASP 6.6.1, as the difference of total energies with and without a core hole, corrected on a surface for the hole's periodic images. Each functional takes the same structure, which r²SCAN+rVV10 in our DFT code relaxed, mostly from a learned potential's proposal. Each element's binding energies are tied to one measured line, so the functionals' agreement on their size shows little, and it's their changes between members that test them. The runs have a frozen core, and on our test molecules r²SCAN's 2p shifts of Al, Si, P and S were on average 6 to 7% larger than all-electron PySCF's, by up to 0.6 eV, and some metals' were off by as large a share or more. A small shift whose initial- and final-state parts nearly cancel can be off by a larger one. A member with unlike atoms of an element gives the sort that its note names. Unless the quantity names an element, that atom can be of another element from one member to the next, as the one that binds comes first. Outside metals each face has its own zero, its vacuum level, so a change of binding energy between faces includes that of their potentials, and spectra wouldn't show it as it stands. Members can differ in their site and coverage, and their own records have the known errors."], "members": [{"member": "H2S", "note": "2p3/2 of S in SH, bonded to H, and to Zr of the surface; counted from free H2S's S bonded to 2 H; its sort is unchecked against measurements", "r²SCAN": -3.59, "HSE06": -3.57, "PBEsol": -3.49}, {"member": "MeSH", "note": "2p3/2 of S in CH3S, bonded to C, and to 2 Zr of the surface; counted from free MeSH's S bonded to H and C; its sort is unchecked against measurements", "r²SCAN": -2.81, "HSE06": -2.78, "PBEsol": -2.69}, {"member": "BuSH", "note": "2p3/2 of S in C4H9S, bonded to C, and to Zr of the surface; counted from free BuSH's S bonded to H and C; its sort is unchecked against measurements", "r²SCAN": -2.68, "HSE06": -2.67, "PBEsol": -2.56}], "agreement": {"margin": 0.1, "all methods": {"on_each_member's_sign": {"agree": 3, "disagree": 0}, "on_each_pair's_order": {"agree": 3, "disagree": 0}}, "HSE06 against r²SCAN": {"on_each_member's_sign": {"agree": 3, "disagree": 0}, "on_each_pair's_order": {"agree": 3, "disagree": 0}, "mean_difference": 0.02, "mean_absolute_difference_as_percent_of_the_mean_size": 0.7, "mean_absolute_difference_in_changes_between_members_as_percent_of_their_mean_size": 2.2}, "PBEsol against r²SCAN": {"on_each_member's_sign": {"agree": 3, "disagree": 0}, "on_each_pair's_order": {"agree": 3, "disagree": 0}, "mean_difference": 0.113, "mean_absolute_difference_as_percent_of_the_mean_size": 3.7, "mean_absolute_difference_in_changes_between_members_as_percent_of_their_mean_size": 2.2}}}, {"quantity": "shift from the substrate's own line, of a surface atom that the species has changed, in eV", "methods_and_checks": ["Plane-wave PAW DFT in VASP 6.6.1, as the difference of total energies with and without a core hole, corrected on a surface for the hole's periodic images. Each functional takes the same structure, which r²SCAN+rVV10 in our DFT code relaxed, mostly from a learned potential's proposal. Each element's binding energies are tied to one measured line, so the functionals' agreement on their size shows little, and it's their changes between members that test them. The runs have a frozen core, and on our test molecules r²SCAN's 2p shifts of Al, Si, P and S were on average 6 to 7% larger than all-electron PySCF's, by up to 0.6 eV, and some metals' were off by as large a share or more. A small shift whose initial- and final-state parts nearly cancel can be off by a larger one. A member with unlike atoms of an element gives the sort that its note names. Unless the quantity names an element, that atom can be of another element from one member to the next, as the one that binds comes first. Outside metals each face has its own zero, its vacuum level, so a change of binding energy between faces includes that of their potentials, and spectra wouldn't show it as it stands. Members can differ in their site and coverage, and their own records have the known errors."], "members": [{"member": "H2S", "note": "3d5/2 of surface Zr bonded to 6 O, and to S of the species; its sort is unchecked against measurements", "r²SCAN": -0.18, "HSE06": -0.19, "PBEsol": -0.17}, {"member": "MeSH", "note": "3d5/2 of surface Zr bonded to 6 O, and to S of the species; its sort is unchecked against measurements", "r²SCAN": -0.19, "HSE06": -0.2, "PBEsol": -0.19}, {"member": "BuSH", "note": "3d5/2 of surface Zr bonded to 6 O, and to S of the species; its sort is unchecked against measurements", "r²SCAN": -0.24, "HSE06": -0.25, "PBEsol": -0.24}], "agreement": {"margin": 0.1, "all methods": {"on_each_member's_sign": {"agree": 3, "disagree": 0}, "on_each_pair's_order": {"agree": 0, "disagree": 0, "too_close_to_tell": 3}}, "HSE06 against r²SCAN": {"on_each_member's_sign": {"agree": 3, "disagree": 0}, "on_each_pair's_order": {"agree": 0, "disagree": 0, "too_close_to_tell": 3}, "mean_difference": -0.01, "mean_absolute_difference_as_percent_of_the_mean_size": 4.9, "mean_absolute_difference_in_changes_between_members_as_percent_of_their_mean_size": null}, "PBEsol against r²SCAN": {"on_each_member's_sign": {"agree": 3, "disagree": 0}, "on_each_pair's_order": {"agree": 0, "disagree": 0, "too_close_to_tell": 3}, "mean_difference": 0.00333, "mean_absolute_difference_as_percent_of_the_mean_size": 1.6, "mean_absolute_difference_in_changes_between_members_as_percent_of_their_mean_size": null}}}, {"quantity": "C 1s binding energy from the clean face's vacuum level, in eV", "methods_and_checks": ["Plane-wave PAW DFT in VASP 6.6.1, as the difference of total energies with and without a core hole, corrected on a surface for the hole's periodic images. Each functional takes the same structure, which r²SCAN+rVV10 in our DFT code relaxed, mostly from a learned potential's proposal. Each element's binding energies are tied to one measured line, so the functionals' agreement on their size shows little, and it's their changes between members that test them. The runs have a frozen core, and on our test molecules r²SCAN's 2p shifts of Al, Si, P and S were on average 6 to 7% larger than all-electron PySCF's, by up to 0.6 eV, and some metals' were off by as large a share or more. A small shift whose initial- and final-state parts nearly cancel can be off by a larger one. A member with unlike atoms of an element gives the sort that its note names. Unless the quantity names an element, that atom can be of another element from one member to the next, as the one that binds comes first. Outside metals each face has its own zero, its vacuum level, so a change of binding energy between faces includes that of their potentials, and spectra wouldn't show it as it stands. Members can differ in their site and coverage, and their own records have the known errors."], "members": [{"member": "MeSH", "note": "1s of C in CH3S, bonded to 3 H and S; its sort is unchecked against measurements", "r²SCAN": 290.07, "HSE06": 290.08, "PBEsol": 290.04}, {"member": "BuSH", "note": "1s of C in C4H9S, bonded to 2 H, C and S; its sort is unchecked against measurements", "r²SCAN": 289.94, "HSE06": 289.97, "PBEsol": 289.97}], "agreement": {"margin": 0.1, "all methods": {"on_each_member's_sign": {"agree": 2, "disagree": 0}, "on_each_pair's_order": {"agree": 0, "disagree": 0, "too_close_to_tell": 1}}, "HSE06 against r²SCAN": {"on_each_member's_sign": {"agree": 2, "disagree": 0}, "on_each_pair's_order": {"agree": 1, "disagree": 0}, "mean_difference": 0.02, "mean_absolute_difference_as_percent_of_the_mean_size": 0.0, "mean_absolute_difference_in_changes_between_members_as_percent_of_their_mean_size": 15.4}, "PBEsol against r²SCAN": {"on_each_member's_sign": {"agree": 2, "disagree": 0}, "on_each_pair's_order": {"agree": 0, "disagree": 0, "too_close_to_tell": 1}, "mean_difference": 0.0, "mean_absolute_difference_as_percent_of_the_mean_size": 0.0, "mean_absolute_difference_in_changes_between_members_as_percent_of_their_mean_size": 46.2}}}]}